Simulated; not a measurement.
{"formula": "Mg2V4O9", "space_group": "C2/c", "property": "Bader charges", "method": {"name": "r²SCAN+U (U = 1 eV on V), with Bader's analysis of the density", "program": "our DFT code", "known_error": "In our tests on over 100 crystals, our DFT code's and VASP's mean charges of an element differed by 0.01 e in the median, and by about 0.3 e at most, in perchlorates, where our DFT code's match a calculation with all the electrons."}, "notes": ["A Bader charge is not an oxidation state: in a salt it's usually smaller, and in an alloy it also counts how the atoms share the space.", "Our own script averages the atoms' charges, and gives any maximum of the density on a bond between two like atoms of a non-metal or metalloid to those atoms.", "Electrons between the atoms, as in an electride, count as an atom's unless the density has a maximum there.", "The remaining notes are on the crystal's structure and ground state.", "r²SCAN+U can choose the wrong magnetic order, or give one to a crystal that really has none."], "caution": "The crystal's structure or ground state is in some doubt; see the notes after the results.", "structure": {"cell": {"a": 8.721, "b": 4.981, "c": 13.719, "beta": 90.66}, "sites": [["Mg", "8f", 0.0012, -0.0075, 0.3526], ["V", "8f", 0.1666, 0.4865, 0.0178], ["V", "8f", 0.1665, 0.5087, 0.8134], ["O", "4e", 0, 0.3135, 0.25], ["O", "8f", 0.0169, 0.3646, 0.9186], ["O", "8f", 0.1609, 0.1694, 0.7504], ["O", "8f", 0.1719, 0.2009, 0.4198], ["O", "8f", 0.1828, 0.1642, 0.0844]], "relaxed_in": "r²SCAN+U (U = 1 eV on V)", "starting_structure": "a calculated one from the Alexandria database"}, "values": {"mean_charges_e": {"Mg": 1.76, "V": 2.08, "O": -1.31}, "mean_basin_volumes_Å3": {"Mg": 4.5, "V": 7.4, "O": 12.3}}, "ground_state": {"method": "r²SCAN+U", "program": "our DFT code", "energy_above_hull_meV_per_atom": 43, "magnetic_order": "ferromagnetic"}, "notes_on_the_results": {"notes": ["The remaining notes are on the crystal's structure and ground state.", "The crystal comes out as a metal with its U, which suits insulators: a U favours moments, and an order of charges or orbitals that would open a gap can be missed."]}, "run_times": {"this_property": ["Our DFT code, r²SCAN+U single point with Bader charges (30 atoms, 300 k-points, spin-polarised): 63 s on 16 vCPUs (AMD EPYC)."]}}